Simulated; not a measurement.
{"formula": "PdSb2", "space_group": "Pa-3", "property": "Seebeck coefficient against doping and temperature", "of": {"carriers": "holes"}, "method": {"name": "Boltzmann equation at a constant relaxation time, on r²SCAN's bands with spin–orbit coupling", "program": "The DFT code and BoltzTraP2 26.3.1", "known_error": "In our tests on six undoped semimetals at 300 K, it had the wrong sign in four, and missed the measured coefficients by 9 to 177 μV/K. In later tests with the DFT code on ScAs and WSi₂, whose bands overlap by over 1 eV, it had the right signs, and missed their small coefficients by up to 7 μV/K. Our only test on a doped crystal whose bands overlap by over 0.1 eV in r²SCAN was Cu₃SbSe₄, which is really a semiconductor, and there it missed measured coefficients by up to 340 μV/K."}, "notes": ["BoltzTraP2 interpolated the bands from 572 k-points that symmetry leaves distinct, and misses further points near the edges by about 8 meV.", "Each mass is that of one parabolic band with as many holes and the same conductivity or Seebeck coefficient. Those are of the holes alone, and count the undoped crystal's own among them.", "While one sign of carrier conducts, the coefficient depends on how the relaxation time changes with energy, and not on its length. The second set of values has scattering in proportion to the density of states, which in doped crystals missed measurements by more, nearly always falling short, and sometimes had the wrong sign. Among undoped semimetals it had the measured sign in CoSi, NbP, NbAs, TaAs and ScAs, but on r²SCAN's bands not in Fe₂VAl.", "Doping only moves the Fermi level in the static crystal's bands, which is crude at 10²¹ per cm³. Phonon drag and polarons are left out, and whether the crystal can be so doped or so heated isn't calculated."], "caution": "Some of these results are doubtful; see the notes after them.", "values": {"net_doping_per_cm3": [1e+18, 1e+19, 1e+20, 1e+21], "seebeck_coefficient_microvolt_per_K": {"300 K": [21, 21, 21, 18], "600 K": [28, 28, 29, 28], "900 K": [25, 25, 26, 29]}, "seebeck_coefficient_with_scattering_by_density_of_states_microvolt_per_K": {"300 K": [6, 6, 7, 17], "600 K": [11, 11, 12, 23], "900 K": [11, 11, 12, 20]}, "conductivity_over_relaxation_time_1e18_per_ohm_m_s": {"300 K": [150, 150, 150, 180], "600 K": [150, 150, 160, 180], "900 K": [160, 160, 160, 180]}, "undoped_seebeck_coefficient_microvolt_per_K": {"300 K": 21, "600 K": 28, "900 K": 25}, "undoped_seebeck_coefficient_with_scattering_by_density_of_states_microvolt_per_K": {"300 K": 6, "600 K": 11, "900 K": 11}, "undoped_conductivity_over_relaxation_time_1e18_per_ohm_m_s": {"300 K": 150, "600 K": 150, "900 K": 160}, "undoped_carriers_of_each_sign_per_cm3": {"300 K": 7.8e+20, "600 K": 8.6e+20, "900 K": 9.9e+20}, "fermi_level_below_the_valence_band_top_eV": {"300 K": [0.21, 0.21, 0.21, 0.28], "600 K": [0.2, 0.2, 0.21, 0.28], "900 K": [0.2, 0.2, 0.2, 0.28]}, "conductivity_mass_in_electron_masses": {"300 K": [0.25, 0.25, 0.25, 0.29], "600 K": [0.27, 0.27, 0.28, 0.31], "900 K": [0.31, 0.31, 0.31, 0.35]}, "seebeck_mass_in_electron_masses": {"300 K": [1.7, 1.7, 1.7, 1.5], "600 K": [1.6, 1.6, 1.6, 1.4], "900 K": [1.4, 1.4, 1.4, 1.3]}, "highest_power_factor_over_relaxation_time_1e10_W_per_m_K2_s": {"300 K": 6.9, "600 K": 15, "900 K": 15}, "doping_at_that_power_factor_per_cm3": {"300 K": 2e+20, "600 K": 6e+20, "900 K": 1e+21}, "seebeck_coefficient_at_that_power_factor_microvolt_per_K": {"300 K": 21, "600 K": 30, "900 K": 29}, "overlap_of_these_bands_eV": 0.62}, "structure": {"cell": {"a": 6.525}, "sites": [["Pd", "4a", 0, 0, 0], ["Sb", "8c", 0.3741, 0.3741, 0.3741]], "relaxed_in": "r²SCAN", "starting_structure": "a measured one from the Crystallography Open Database"}, "ground_state": {"method": "r²SCAN", "program": "dft", "energy_above_hull_meV_per_atom": 0, "magnetic_order": "none"}, "notes_on_the_results": {"notes": ["The undoped crystal's own electrons and holes change the coefficient by 10 μV/K or more up to 10²¹ per cm³ at 300 K, up to 10²¹ at 600 K and up to 10²¹ at 900 K, and the second set's often at heavier doping and lower temperature too. Those values hang on the overlap, and on giving electrons and holes the same relaxation time. HSE06 gives these bands no gap.", "The bands have an overlap of 0.62 eV, against an overlap of 0.58 eV without spin–orbit coupling. A narrow gap or an overlap can change much with the method, and these results with it.", "Within 0.3 eV of their top, the valence bands have maxima at a point near k = (0.35, 0, 0.32) (12 valleys) and at a point near k = (0.28, 0.17, 0) (12 valleys, 0.10 eV lower). Here k is in the reciprocal axes of the conventional cell. Valleys with a barrier of under 15 meV between them count as one.", "If the real crystal has a gap, even HSE06 may leave it too narrow or closed, since the structure was relaxed without one, which can move the bonds that set it.", "The undoped values hang on the overlap, and the coefficient above all on the assumption that electrons and holes have the same relaxation time.", "The highest power factor is sought among the dopings of 10¹⁷ to 10²¹ per cm³ that give the coefficient the carriers' own sign, and leave the Fermi level within 0.5 eV of the overlap. At 900 K it is still rising at one of those limits. At 300, 600 and 900 K its coefficient is under 100 μV/K in size, so the carriers' own conduction of heat would leave a poor thermoelectric."]}, "run_times": {"this_property": ["r²SCAN+SOC single point with band energies, 6 runs (12 atoms, 250 k-points): from 18 s (bands at 15 k-points) to 73 s (bands at 128 k-points) on 16 vCPUs (AMD EPYC), summing to 5.3 min.", "BoltzTraP2, band interpolation and Boltzmann transport (12 atoms, 12 bands, 572 irreducible k-points): 9 s on 4 vCPUs (AMD EPYC).", "BoltzTraP2, band interpolation and search for valleys (12 atoms, 12 bands, 572 irreducible k-points): 10 s on 4 vCPUs (AMD EPYC).", "Together these used 87 vCPU-minutes."]}}